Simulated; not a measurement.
{"material": "amorphous Y₀.₆Al₀.₄O₁.₅ on monolayer MoS₂", "family": "amorphous insulators on monolayer channels", "design": {"channel": "MoS2", "host": "Y", "guest": "Al", "share": 0.4, "nitrogen": 0}, "what": "one periodic stack of amorphous Y₀.₆Al₀.₄O₁.₅ and monolayer MoS₂, with two interfaces", "formula": "Al19Mo12Y29H8O76S24", "method": "A stack is periodic, with one perfect trigonal prismatic sheet of 12 formula units between the two faces of a film of the insulator. The film was melted and quenched alone by the learned potential PET-MAD, with every mass set to 25 u, and four hydrogens on each face, which extra anions balance (two H₂O in an oxide). Restraints kept it within 21 Å, the anions apart, and each hydrogen on an anion near its face. That potential, with D3's dispersion, laid the sheet on the film and set the stack's height. Then r²SCAN+rVV10 relaxed its atoms for up to about eight steps at Γ, and r²SCAN at one other k-point lined up the sheet and the film's middle by the potentials at their atoms. The insulator's edges are medians over 6 cells of the glass alone, which PET-MAD quenched and r²SCAN relaxed. They are from PBE0 with 1/ε∞ of exact exchange, in one snapshot of PET-MAD's zero-point and 300 K vibrations. The sheet is cut from the 2H crystal, as r²SCAN+rVV10 relaxes that. Its edges are the free sheet's in HSE06, each moved as spin–orbit coupling moves r²SCAN's. The code is our DFT code, but for the crystal, the spin–orbit shifts and the glass's ε∞, which are VASP's.", "check_against_measurements": {"summary": "This method failed its check, against 20 barriers for holes by photoemission on MoS₂ and WS₂ of one or more layers. A change of insulator was 1.31 eV off (root mean square), where 0.5 was allowed and predicting no change gives 1.28. The values were 1.0 eV off, and the worst, one each of TiO₂ and ZnO, 2.5 eV. Three changes of channel on silica were 0.95 eV off, against 0.57. Six conduction edges by internal photoemission were from 0.4 eV too low to 1.4 eV too high. These figures are from before hydrogen was tethered to the anions in the melt. The channel's gap, which the barrier for electrons subtracts, is unchecked, as are the density, the permittivity and the bonds.", "properties": {}}, "caveats": ["The barriers rest on the dipoles of the film's faces, which the potential and the assumed amount of hydrogen set, and the standard errors leave that out. The potential feels no long-range field, and nothing keeps a film unpolarised. So a stack's barriers are for the film's middle, between faces whose own can differ by 2 eV. An insulator that is grown on a sheet may meet it quite differently, and its screening of the sheet's gap isn't included.", "A stack has a gap if r²SCAN gives it over 0.3 eV at its one k-point. The others are averaged in, and the mean is unsound if they are the majority.", "By our own rule, a cell is partly crystallised if its cations' strongest Bragg peak is over half a perfect crystal's. Glassy ones have 0.15 to 0.4 of it, and some lie between.", "The hybrid's gaps of these glasses can miss those of real films by about 2 eV either way. Silica's is 9.9 eV against a measured 8.9 (Afanas'ev and Stesmans, 2000).", "The quick quench leaves defects in some films, such as molecules of water, or silicon with under four anions."], "this_stack": {"electron_barrier_ev": 2.911, "hole_barrier_ev": 1.207, "r2scan_gap_at_one_k_point_ev": 1.921}, "mean_of_all_stacks": {"electron_barrier_ev": 3.215, "hole_barrier_ev": 0.903, "percent_with_a_gap": 100.0}, "partly_crystallised": false, "strongest_bragg_peak_of_the_cations": 0.172, "closest_pair_across_without_hydrogen": {"atoms": "S–O", "angstrom": 2.82}, "hydrogens_on_no_anion": 0, "oxygens_with_two_or_more_hydrogens": 0, "quench_ps": 14.4, "structure_from_learned_potential": {"lattice_angstrom": [[11.0, 0.0, 0.0], [-5.5, 9.526, 0.0], [0.0, 0.0, 25.454]], "sites_fractional": [["Mo", 0.1636, 0.6677, 0.0651], ["S", 0.8294, 0.3364, 0.005], ["S", 0.8287, 0.333, 0.1266], ["Mo", 0.3297, 0.9998, 0.0657], ["S", 0.9964, 0.6674, 0.0043], ["S", 0.9984, 0.6673, 0.127], ["Mo", 0.1625, 0.166, 0.0664], ["S", 0.8312, 0.831, 0.0051], ["S", 0.8296, 0.8339, 0.1262], ["Mo", 0.3304, 0.501, 0.0656], ["S", 0.9983, 0.1674, 0.004], ["S", 0.9927, 0.1656, 0.1257], ["Mo", 0.4948, 0.8312, 0.0636], ["S", 0.1634, 0.5004, 0.0043], ["S", 0.1628, 0.5009, 0.1262], ["Mo", 0.4969, 0.3334, 0.0662], ["S", 0.1632, 0.0004, 0.005], ["S", 0.1632, 0.9992, 0.1273], ["Mo", 0.6621, 0.6658, 0.0656], ["S", 0.3298, 0.3328, 0.0054], ["S", 0.331, 0.3352, 0.1273], ["Mo", 0.8304, 0.9991, 0.0639], ["S", 0.4963, 0.6645, 0.0037], ["S", 0.4961, 0.668, 0.1262], ["Mo", 0.663, 0.1672, 0.0645], ["S", 0.3285, 0.8343, 0.0037], ["S", 0.3311, 0.8336, 0.1261], ["Mo", 0.8299, 0.5013, 0.0663], ["S", 0.4953, 0.1672, 0.0044], ["S", 0.4976, 0.1663, 0.1267], ["Mo", 0.9975, 0.833, 0.0661], ["S", 0.6624, 0.499, 0.0049], ["S", 0.6626, 0.5006, 0.1274], ["Mo", 0.9956, 0.3336, 0.0652], ["S", 0.6635, 0.0001, 0.0026], ["S", 0.6618, 0.9968, 0.1225], ["Y", 0.9552, 0.7789, 0.3836], ["Y", 0.6586, 0.9062, 0.826], ["O", 0.043, 0.516, 0.6219], ["O", 0.0803, 0.5367, 0.3374], ["O", 0.4262, 0.1029, 0.3921], ["O", 0.5666, 0.6904, 0.6775], ["O", 0.8348, 0.3098, 0.4036], ["O", 0.7739, 0.8479, 0.8858], ["O", 0.1295, 0.985, 0.3571], ["O", 0.5506, 0.5839, 0.4002], ["Y", 0.5402, 0.0725, 0.279], ["O", 0.6394, 0.5723, 0.5709], ["O", 0.0491, 0.2415, 0.5899], ["O", 0.2165, 0.9824, 0.5894], ["O", 0.4797, 0.0693, 0.6061], ["Y", 0.5184, 0.1709, 0.7858], ["O", 0.9434, 0.3137, 0.2389], ["O", 0.675, 0.4063, 0.7708], ["Al", 0.8281, 0.2163, 0.8417], ["O", 0.3422, 0.9173, 0.3218], ["Y", 0.9025, 0.7855, 0.8366], ["O", 0.6343, 0.0156, 0.4472], ["Y", 0.9403, 0.3522, 0.5622], ["O", 0.9392, 0.2332, 0.6909], ["Al", 0.746, 0.6046, 0.2692], ["Y", 0.4286, 0.8853, 0.3916], ["Al", 0.3793, 0.1109, 0.5633], ["O", 0.395, 0.8306, 0.6857], ["O", 0.6311, 0.9233, 0.6116], ["Y", 0.8053, 0.1044, 0.3791], ["Y", 0.3659, 0.3208, 0.258], ["Y", 0.9258, 0.6399, 0.6396], ["O", 0.869, 0.4596, 0.4996], ["O", 0.8355, 0.7129, 0.4652], ["O", 0.654, 0.8056, 0.5191], ["Al", 0.2976, 0.6, 0.5069], ["Y", 0.9228, 0.0463, 0.744], ["O", 0.0122, 0.9993, 0.5281], ["Al", 0.3845, 0.6232, 0.8218], ["Al", 0.8653, 0.5016, 0.7917], ["O", 0.1369, 0.4997, 0.7143], ["Y", 0.5801, 0.3948, 0.3602], ["O", 0.2174, 0.4302, 0.3914], ["O", 0.1334, 0.1802, 0.2329], ["O", 0.6929, 0.9785, 0.7228], ["O", 0.6428, 0.113, 0.8335], ["Y", 0.6811, 0.1123, 0.6501], ["O", 0.3061, 0.4739, 0.6207], ["O", 0.9239, 0.3732, 0.8033], ["Al", 0.7062, 0.378, 0.6995], ["Y", 0.8816, 0.4392, 0.2917], ["O", 0.0474, 0.6829, 0.4364], ["O", 0.8737, 0.2556, 0.9065], ["Y", 0.27, 0.6474, 0.6325], ["O", 0.1249, 0.4508, 0.5061], ["O", 0.2561, 0.1875, 0.4559], ["Al", 0.4058, 0.1794, 0.4495], ["O", 0.8919, 0.4905, 0.7188], ["Al", 0.0395, 0.8971, 0.5729], ["O", 0.3757, 0.1309, 0.2675], ["Al", 0.0948, 0.4169, 0.7779], ["Al", 0.2311, 0.5239, 0.33], ["Y", 0.1606, 0.285, 0.6651], ["O", 0.9961, 0.7219, 0.5549], ["Y", 0.6936, 0.2443, 0.4718], ["O", 0.1701, 0.0924, 0.7021], ["O", 0.4727, 0.755, 0.7738], ["O", 0.3489, 0.7286, 0.5548], ["Y", 0.841, 0.9328, 0.4737], ["O", 0.5656, 0.3505, 0.4493], ["Y", 0.5507, 0.9402, 0.5357], ["O", 0.5701, 0.1937, 0.7039], ["O", 0.6655, 0.282, 0.3126], ["Al", 0.305, 0.0579, 0.3335], ["O", 0.8671, 0.0938, 0.8153], ["O", 0.6107, 0.9488, 0.337], ["O", 0.8385, 0.549, 0.2336], ["Y", 0.6271, 0.7517, 0.3367], ["Al", 0.0577, 0.2659, 0.2674], ["O", 0.812, 0.5477, 0.8551], ["Al", 0.5402, 0.8201, 0.7086], ["O", 0.7643, 0.7754, 0.2651], ["O", 0.3959, 0.386, 0.71], ["Al", 0.9405, 0.6453, 0.4931], ["O", 0.6873, 0.517, 0.6738], ["Y", 0.1687, 0.2488, 0.5207], ["O", 0.7543, 0.785, 0.7809], ["O", 0.3636, 0.2621, 0.5705], ["O", 0.3965, 0.6659, 0.3487], ["Y", 0.1997, 0.7299, 0.7543], ["O", 0.3846, 0.5079, 0.4861], ["O", 0.2251, 0.4165, 0.2783], ["Y", 0.143, 0.1902, 0.3844], ["Al", 0.3221, 0.3403, 0.7736], ["O", 0.1427, 0.2889, 0.7684], ["O", 0.7376, 0.167, 0.5449], ["O", 0.3369, 0.202, 0.7997], ["Al", 0.9651, 0.4073, 0.6799], ["O", 0.7943, 0.3432, 0.6418], ["O", 0.0439, 0.9733, 0.7969], ["O", 0.2087, 0.5669, 0.8141], ["O", 0.0051, 0.6815, 0.7925], ["O", 0.4691, 0.736, 0.8752], ["O", 0.4303, 0.4966, 0.8078], ["O", 0.9184, 0.8389, 0.6271], ["O", 0.9852, 0.1834, 0.3265], ["O", 0.4442, 0.0954, 0.5015], ["O", 0.3345, 0.6893, 0.4452], ["O", 0.1333, 0.7629, 0.6757], ["Y", 0.6047, 0.581, 0.7438], ["Al", 0.2031, 0.052, 0.7668], ["O", 0.5642, 0.5097, 0.2838], ["Y", 0.6076, 0.5659, 0.4876], ["O", 0.975, 0.1528, 0.4438], ["Y", 0.4819, 0.4388, 0.6252], ["O", 0.8147, 0.8828, 0.3865], ["Y", 0.0409, 0.4798, 0.4253], ["Al", 0.3829, 0.5663, 0.4154], ["O", 0.3049, 0.9675, 0.76], ["O", 0.7103, 0.0943, 0.2305], ["O", 0.8037, 0.5964, 0.3365], ["O", 0.3498, 0.2689, 0.3421], ["Y", 0.3076, 0.9822, 0.6674], ["Y", 0.7049, 0.7804, 0.6038], ["H", 0.7117, 0.033, 0.2039], ["H", 0.8394, 0.8532, 0.2472], ["H", 0.8483, 0.2254, 0.2307], ["H", 0.0952, 0.0911, 0.2158], ["H", 0.7264, 0.4837, 0.8728], ["H", 0.9618, 0.3367, 0.915], ["H", 0.4745, 0.7082, 0.9106], ["H", 0.7863, 0.8799, 0.9216]]}, "structure_after_r2scan": {"lattice_angstrom": [[11.0, 0.0, 0.0], [-5.5, 9.526, 0.0], [0.0, 0.0, 25.454]], "sites_fractional": [["Mo", 0.1207, 0.6432, 0.0656], ["S", 0.7877, 0.3118, 0.0047], ["S", 0.7865, 0.3094, 0.1273], ["Mo", 0.288, 0.9768, 0.0661], ["S", 0.9539, 0.6432, 0.0046], ["S", 0.9558, 0.6435, 0.1276], ["Mo", 0.1206, 0.1432, 0.067], ["S", 0.7884, 0.8084, 0.0053], ["S", 0.7875, 0.8103, 0.1272], ["Mo", 0.2875, 0.4765, 0.0658], ["S", 0.9559, 0.1437, 0.0047], ["S", 0.9512, 0.1419, 0.1273], ["Mo", 0.4536, 0.809, 0.0641], ["S", 0.1203, 0.4759, 0.0045], ["S", 0.1205, 0.4765, 0.1271], ["Mo", 0.4553, 0.3101, 0.0663], ["S", 0.121, 0.9774, 0.0052], ["S", 0.1214, 0.9762, 0.128], ["Mo", 0.6204, 0.6424, 0.066], ["S", 0.2873, 0.3087, 0.0052], ["S", 0.2899, 0.3118, 0.1279], ["Mo", 0.7877, 0.9765, 0.065], ["S", 0.4542, 0.6414, 0.0038], ["S", 0.4539, 0.6443, 0.1268], ["Mo", 0.6215, 0.1434, 0.0652], ["S", 0.2861, 0.8103, 0.0038], ["S", 0.2889, 0.8097, 0.1267], ["Mo", 0.7879, 0.4771, 0.0666], ["S", 0.454, 0.1436, 0.0045], ["S", 0.4562, 0.1427, 0.1274], ["Mo", 0.9552, 0.8097, 0.0664], ["S", 0.6212, 0.476, 0.0049], ["S", 0.6213, 0.4772, 0.1281], ["Mo", 0.9532, 0.3094, 0.0659], ["S", 0.6218, 0.9769, 0.0029], ["S", 0.6185, 0.9735, 0.1247], ["Y", 0.9579, 0.7803, 0.3855], ["Y", 0.6791, 0.9143, 0.8162], ["O", 0.0543, 0.5138, 0.6192], ["O", 0.0805, 0.5371, 0.3388], ["O", 0.4258, 0.1147, 0.3959], ["O", 0.5958, 0.6922, 0.6689], ["O", 0.8279, 0.3224, 0.401], ["O", 0.7794, 0.8431, 0.879], ["O", 0.1307, 0.9938, 0.3626], ["O", 0.5554, 0.5902, 0.4013], ["Y", 0.5323, 0.0727, 0.2776], ["O", 0.6818, 0.5998, 0.5706], ["O", 0.0726, 0.2476, 0.5883], ["O", 0.2305, 0.0113, 0.5894], ["O", 0.4907, 0.0695, 0.6067], ["Y", 0.5395, 0.1753, 0.7863], ["O", 0.9421, 0.3156, 0.2398], ["O", 0.6947, 0.4092, 0.7722], ["Al", 0.853, 0.2201, 0.8402], ["O", 0.3424, 0.9281, 0.3247], ["Y", 0.9249, 0.7931, 0.8348], ["O", 0.6369, 0.0263, 0.4462], ["Y", 0.9539, 0.349, 0.5604], ["O", 0.9535, 0.2339, 0.6877], ["Al", 0.745, 0.6022, 0.2718], ["Y", 0.436, 0.899, 0.3932], ["Al", 0.4004, 0.1277, 0.5657], ["O", 0.405, 0.8254, 0.6863], ["O", 0.6299, 0.9139, 0.6187], ["Y", 0.8022, 0.1164, 0.377], ["Y", 0.3653, 0.3268, 0.2614], ["Y", 0.9329, 0.6359, 0.6371], ["O", 0.8788, 0.4621, 0.5006], ["O", 0.844, 0.716, 0.465], ["O", 0.6536, 0.8129, 0.5167], ["Al", 0.307, 0.6217, 0.5061], ["Y", 0.9458, 0.0424, 0.7412], ["O", 0.9671, 0.9635, 0.537], ["Al", 0.4092, 0.6306, 0.8148], ["Al", 0.8842, 0.5053, 0.7918], ["O", 0.1544, 0.4959, 0.7095], ["Y", 0.5816, 0.3946, 0.3635], ["O", 0.2234, 0.4391, 0.3937], ["O", 0.131, 0.1839, 0.2338], ["O", 0.7118, 0.9813, 0.7209], ["O", 0.6671, 0.1174, 0.8317], ["Y", 0.7004, 0.12, 0.6511], ["O", 0.3211, 0.4766, 0.6111], ["O", 0.9476, 0.3798, 0.803], ["Al", 0.7245, 0.382, 0.7014], ["Y", 0.8778, 0.4367, 0.2959], ["O", 0.0538, 0.6842, 0.4367], ["O", 0.9013, 0.2661, 0.9049], ["Y", 0.2782, 0.6491, 0.631], ["O", 0.1398, 0.4671, 0.5067], ["O", 0.2592, 0.2027, 0.4641], ["Al", 0.4075, 0.19, 0.454], ["O", 0.912, 0.4921, 0.719], ["Al", 0.053, 0.9013, 0.5759], ["O", 0.3689, 0.1347, 0.2691], ["Al", 0.1149, 0.4215, 0.775], ["Al", 0.2336, 0.5295, 0.3314], ["Y", 0.1824, 0.2953, 0.6661], ["O", 0.0172, 0.7302, 0.555], ["Y", 0.6972, 0.2503, 0.4735], ["O", 0.1859, 0.0983, 0.7026], ["O", 0.5118, 0.7422, 0.7633], ["O", 0.3529, 0.7447, 0.5552], ["Y", 0.8411, 0.9457, 0.4718], ["O", 0.5691, 0.3599, 0.4523], ["Y", 0.5545, 0.9463, 0.5382], ["O", 0.5919, 0.1975, 0.705], ["O", 0.659, 0.2773, 0.3127], ["Al", 0.3057, 0.0691, 0.3373], ["O", 0.8907, 0.0989, 0.8118], ["O", 0.6106, 0.9541, 0.335], ["O", 0.8308, 0.5399, 0.2356], ["Y", 0.6298, 0.7563, 0.3368], ["Al", 0.06, 0.2729, 0.2689], ["O", 0.8333, 0.5544, 0.8552], ["Al", 0.5666, 0.8269, 0.6949], ["O", 0.7681, 0.775, 0.2654], ["O", 0.4128, 0.4014, 0.7081], ["Al", 0.9502, 0.65, 0.4942], ["O", 0.7055, 0.5201, 0.6762], ["Y", 0.2395, 0.3194, 0.5319], ["O", 0.7927, 0.8013, 0.7741], ["O", 0.4113, 0.2922, 0.5715], ["O", 0.3996, 0.6712, 0.349], ["Y", 0.212, 0.7328, 0.7507], ["O", 0.3968, 0.5267, 0.4889], ["O", 0.2269, 0.4247, 0.2784], ["Y", 0.1423, 0.1983, 0.3906], ["Al", 0.3453, 0.349, 0.7725], ["O", 0.1654, 0.2957, 0.7672], ["O", 0.7471, 0.1639, 0.5462], ["O", 0.3612, 0.2104, 0.7971], ["Al", 0.9794, 0.4079, 0.6777], ["O", 0.8079, 0.3493, 0.6412], ["O", 0.0701, 0.9833, 0.7989], ["O", 0.2342, 0.5775, 0.8071], ["O", 0.0222, 0.6859, 0.7911], ["O", 0.4833, 0.7556, 0.8656], ["O", 0.4539, 0.5005, 0.8089], ["O", 0.9439, 0.8417, 0.6339], ["O", 0.9912, 0.1942, 0.3285], ["O", 0.4544, 0.1053, 0.5032], ["O", 0.3497, 0.7065, 0.445], ["O", 0.149, 0.7613, 0.6713], ["Y", 0.6256, 0.5992, 0.7428], ["Al", 0.2252, 0.0597, 0.7665], ["O", 0.5644, 0.5134, 0.2868], ["Y", 0.6212, 0.5806, 0.4883], ["O", 0.9612, 0.1617, 0.4403], ["Y", 0.5181, 0.4743, 0.6264], ["O", 0.8153, 0.8834, 0.3855], ["Y", 0.0395, 0.4781, 0.426], ["Al", 0.3911, 0.5786, 0.4154], ["O", 0.3209, 0.97, 0.7579], ["O", 0.701, 0.0965, 0.2253], ["O", 0.8055, 0.5936, 0.3381], ["O", 0.3483, 0.2732, 0.3449], ["Y", 0.3176, 0.9823, 0.6662], ["Y", 0.7521, 0.8157, 0.5951], ["H", 0.7191, 0.0224, 0.216], ["H", 0.857, 0.8545, 0.2561], ["H", 0.8489, 0.231, 0.2297], ["H", 0.0981, 0.0855, 0.231], ["H", 0.7427, 0.4925, 0.8702], ["H", 0.9715, 0.3616, 0.9119], ["H", 0.4761, 0.7335, 0.9024], ["H", 0.7693, 0.8509, 0.9162]]}, "definitions": "The barrier for holes is the channel's valence edge less the insulator's, and that for electrons is the insulator's conduction edge less the channel's. By our own rule, the glass's valence edge passes over one filled level for every 20 anions, which in oxides usually puts it 0.2 to 0.7 eV under the highest, and with nitrogen can put it further. Its conduction edge passes over up to as many empty levels that are spread over fewer than ten atoms.", "run_times": ["r²SCAN and HSE06 on the channel in our DFT code, 2 runs (3 to 12 atoms): 8 to 30 s each on 16 vCPUs (AMD EPYC, Intel Xeon).", "melt, quench and vibrations of the glass with PET-MAD, 6 runs (105 atoms): 1,989 to 2,184 s each on 4 vCPUs (AMD EPYC).", "r²SCAN relaxation of the glass in our DFT code, 6 runs (105 atoms): 94 to 702 s each on 16 vCPUs (AMD EPYC, Intel Xeon).", "levels of the glass in our DFT code, once with HSE06 and twice with dielectric-dependent PBE0, 6 runs (105 atoms): 182 to 399 s each on 16 vCPUs (AMD EPYC, Intel Xeon).", "melt and quench of the film with PET-MAD, 16 runs (132 atoms): 897 to 2,936 s each on 4 vCPUs (AMD EPYC, Intel Xeon).", "relaxation of the sheet on the film with PET-MAD and D3, 16 runs (168 atoms): 402 to 1,343 s each on 4 vCPUs (AMD EPYC).", "r²SCAN+rVV10 relaxation of the stack in our DFT code, 16 runs (168 atoms): 68 to 180 s each on 16 vCPUs (AMD EPYC, Intel Xeon)."]}